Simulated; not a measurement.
{"material": "amorphous SiO₂/largely crystalline HfO₂ with an oxide layer of 50% Li and 50% Nb", "family": "dipole layers between amorphous silica and largely crystalline hafnia", "design": {"dopant": "Li", "codopant": "Nb", "share": 50}, "added_cations_1e14_per_cm2": {"Li": 3.63, "Nb": 3.63}, "method": "Learned potentials made this structure. NEP89 quenched the two films, and PET-MAD relaxed them, and then, with every mass set to 25 u, melted the middle of the stack at 5000 K, held it at 3200 K for 4.5 ps, cooled it to 1400 K in 9 ps and then to 100 K, and relaxed it. r²SCAN at 500 eV (PAW, Γ point, dipole correction) then relaxed it for up to 12 steps, towards 0.12 eV/Å. Atoms tagged 0 stayed where the potentials put them, and those tagged 2 moved as one body. The undoped stacks' and crystalline oxides' values were calculated beforehand in the DFT code, with the same PAW files. A threshold shift is the vacuum step of a blank, which is the same stack with a layer of HfO₂, less this stack's.", "check_against_measurements": "This method missed its check: for six elements, differences between mean shifts were 0.32 V off, where 0.25 was allowed and predicting no change gives 0.44. That supports a large change's direction, and not its size. The other quantities are unchecked. No measured shift was compared for Li. No measured shift was compared for Nb.", "limits": "There is no silicon channel, gate metal or fixed charge, and the layer was put at the interface by hand. The potentials have no explicit long-range electrostatics. PET-MAD's energies favour large dipoles more than r²SCAN's do, so it probably exaggerates differences between layers. The slab's free faces can set its gap. The melt's height is fixed by an assumed volume for each oxide, which the added thickness mostly repeats.", "note": "This is one small glass. Its step scatters from glass to glass by 0.6 to 1.2 V, depending on the layer, so only the mean of many is a prediction. A state's shares are as the DFT code divides it among the atoms, and another division would give other shares.", "zero_of_the_shifts": "The blank only adds HfO₂ to HfO₂, which should shift nothing, yet its vacuum step lies 0.26 ± 0.05 V from that of the stack with no layer, for an unknown cause. So the zero of these shifts is unsure by about that much, and those from the blank were mostly more negative than the measured ones.", "threshold_shift_of_all_cells_V": {"mean": -0.575, "standard_error": 0.079, "cells": 125, "mean_from_the_stack_with_no_layer": -0.315}, "r2SCAN": {"vacuum_step_hafnia_less_silica_eV": -1.221, "slab_gap_eV": 3.119, "highest_filled_state_shares": {"O": 0.95, "Si": 0.0, "Hf": 0.03, "Nb": 0.02, "Li": 0.0}, "lowest_empty_state_shares": {"O": 0.31, "Si": 0.01, "Hf": 0.02, "Nb": 0.65, "Li": 0.0}, "threshold_shift_V": 0.119, "largest_force_left_eV_per_angstrom": 0.055, "dopants": {"Li": {"effective_coordination_number": 2.97, "oxygen_bond_angstrom": 1.993, "share_of_its_oxygens_on_Si": 0.7, "share_of_its_oxygens_on_Hf": 0.5}, "Nb": {"effective_coordination_number": 5.0, "oxygen_bond_angstrom": 1.936, "share_of_its_oxygens_on_Si": 0.5, "share_of_its_oxygens_on_Hf": 0.39}}, "Si_O_Si_bridges": 39, "oxygens_on_one_Si": 18, "O_O_bonds": 0}, "structure_from_the_learned_potentials": {"cell_angstrom": [10.5, 10.5, 28.0], "elements": "O Si O Si O O Si Si O Si O Si O O O O Si O O O O Si Si O O O Si O O O O O Si O O O O Si O O O O Si O O Si Si Si O O O Si O O Si O O O O O O Si Si O O O O O Si Si Si Si O O O O O Hf O Hf O Hf O O O O Hf O O O Hf O O O Hf Hf O O O O O Hf O O O Hf O O O O O Hf Hf Hf Hf Hf Hf O O Hf O O O O Hf Hf O Hf O O Hf O Hf O O O O Hf Hf Hf O O O O O O O O Nb O O O Li Nb Li O O O O Nb O Li Nb Li", "tags": "11000111100000111010100001100110101010001001010000001100100111111111110012121112111122121221121111122122122212211212212221221212222211112212121111111111111111111111", "positions_angstrom": [[1.68, 3.05, 13.994], [6.33, 2.908, 10.797], [5.775, 4.204, 5.365], [0.482, 7.724, 6.008], [7.397, 4.171, 7.375], [2.631, 3.718, 9.783], [8.468, 1.951, 14.278], [2.692, 0.934, 18.214], [4.393, 2.688, 14.553], [7.151, 4.893, 5.928], [1.87, 5.605, 8.243], [2.647, 4.184, 8.254], [4.549, 8.046, 6.266], [10.038, 4.964, 7.239], [7.159, 2.602, 9.46], [3.58, 5.902, 10.968], [6.192, 6.969, 9.693], [0.224, 9.252, 5.464], [7.675, 7.628, 9.431], [6.677, 8.81, 7.379], [5.853, 1.469, 11.396], [1.114, 0.074, 5.916], [10.056, 5.0, 5.608], [2.691, 8.866, 8.169], [0.391, 0.531, 7.284], [0.766, 7.016, 11.812], [3.675, 4.329, 10.889], [0.072, 7.45, 7.583], [1.223, 1.496, 5.135], [10.286, 5.819, 9.787], [0.955, 1.953, 11.584], [8.544, 4.627, 5.104], [2.745, 9.649, 9.6], [0.797, 4.043, 5.128], [5.069, 3.743, 10.315], [3.434, 2.932, 5.419], [7.036, 10.182, 9.781], [5.918, 7.465, 6.897], [4.088, 4.281, 7.518], [10.306, 6.548, 5.126], [1.703, 10.37, 19.04], [8.363, 1.619, 7.469], [0.286, 5.98, 8.264], [0.49, 4.444, 12.039], [2.669, 10.062, 5.97], [7.281, 5.33, 12.088], [9.507, 0.617, 8.092], [7.537, 9.067, 8.724], [5.611, 6.534, 8.189], [2.092, 7.518, 5.956], [8.942, 9.605, 8.196], [4.738, 3.371, 6.322], [7.21, 3.709, 11.905], [9.793, 1.165, 9.609], [7.131, 2.637, 7.859], [1.788, 3.089, 7.381], [8.814, 5.86, 12.023], [5.706, 2.26, 7.092], [6.842, 6.506, 5.96], [0.795, 9.533, 16.174], [4.151, 10.48, 9.714], [0.493, 0.768, 10.61], [3.254, 3.601, 13.868], [5.354, 8.178, 10.401], [3.45, 3.552, 12.275], [6.595, 5.874, 13.45], [7.622, 0.729, 13.551], [1.693, 0.344, 9.629], [0.598, 2.992, 12.754], [10.306, 5.768, 11.426], [1.808, 2.898, 5.744], [3.081, 8.616, 6.604], [9.683, 2.565, 13.391], [1.799, 8.921, 22.892], [1.539, 4.756, 19.262], [5.299, 8.919, 22.888], [5.279, 8.107, 19.094], [10.487, 9.572, 18.246], [6.688, 9.657, 17.689], [3.55, 2.521, 22.454], [4.507, 9.967, 15.334], [3.52, 4.146, 18.605], [8.737, 9.8, 19.266], [10.5, 7.582, 17.995], [3.552, 3.991, 21.063], [7.052, 3.99, 21.072], [3.112, 6.749, 15.506], [1.808, 6.478, 22.837], [7.153, 8.578, 14.809], [0.049, 3.994, 21.076], [7.049, 2.517, 22.459], [2.321, 0.987, 16.588], [2.883, 5.599, 17.307], [8.799, 6.477, 22.844], [4.75, 9.044, 17.448], [7.221, 8.209, 19.056], [7.271, 2.64, 17.688], [4.424, 3.051, 17.339], [8.764, 6.336, 15.548], [1.803, 3.67, 22.884], [7.054, 1.264, 20.873], [5.841, 2.877, 15.923], [3.558, 6.519, 20.878], [0.042, 1.268, 20.878], [5.063, 7.29, 16.029], [5.302, 5.108, 21.36], [0.047, 9.239, 21.079], [7.052, 6.517, 20.882], [6.432, 4.812, 16.425], [3.548, 9.239, 21.072], [8.798, 3.668, 22.892], [0.047, 3.072, 18.989], [9.91, 7.976, 15.672], [3.551, 7.77, 22.465], [0.864, 5.809, 17.609], [0.049, 7.772, 22.472], [8.8, 5.109, 21.368], [2.926, 8.496, 16.732], [5.301, 1.225, 22.824], [7.05, 7.769, 22.468], [3.548, 1.264, 20.873], [9.965, 1.338, 18.09], [7.052, 9.236, 21.074], [5.301, 6.475, 22.838], [6.786, 6.484, 15.318], [0.048, 2.521, 22.462], [9.158, 1.37, 15.631], [5.3, 10.353, 21.355], [0.052, 6.52, 20.887], [8.798, 8.92, 22.896], [1.798, 10.356, 21.361], [5.297, 3.667, 22.885], [7.112, 4.611, 18.378], [6.512, 0.938, 15.84], [2.191, 2.419, 18.741], [8.94, 4.379, 19.264], [1.798, 1.229, 22.829], [8.798, 10.357, 21.362], [8.053, 0.747, 17.28], [1.803, 5.11, 21.362], [7.566, 3.213, 14.731], [8.796, 1.226, 22.835], [3.381, 5.111, 14.442], [5.315, 4.848, 19.245], [7.544, 6.58, 18.033], [10.222, 8.499, 13.783], [5.381, 9.635, 12.726], [0.175, 9.959, 11.534], [1.146, 8.761, 12.656], [1.017, 6.604, 15.754], [6.478, 5.851, 10.787], [2.578, 8.692, 10.906], [4.091, 7.492, 11.706], [2.48, 9.964, 15.35], [2.215, 6.865, 10.295], [1.828, 10.422, 13.678], [4.157, 0.274, 18.294], [0.042, 4.022, 17.172], [2.582, 8.102, 14.021], [6.268, 10.095, 14.375], [8.997, 9.4, 16.778], [9.048, 4.393, 15.591], [5.537, 10.18, 10.895], [0.42, 1.86, 16.199]]}, "structure_after_r2SCAN": {"cell_angstrom": [10.5, 10.5, 28.0], "elements": "O Si O Si O O Si Si O Si O Si O O O O Si O O O O Si Si O O O Si O O O O O Si O O O O Si O O O O Si O O Si Si Si O O O Si O O Si O O O O O O Si Si O O O O O Si Si Si Si O O O O O Hf O Hf O Hf O O O O Hf O O O Hf O O O Hf Hf O O O O O Hf O O O Hf O O O O O Hf Hf Hf Hf Hf Hf O O Hf O O O O Hf Hf O Hf O O Hf O Hf O O O O Hf Hf Hf O O O O O O O O Nb O O O Li Nb Li O O O O Nb O Li Nb Li", "tags": "11000111100000111010100001100110101010001001010000001100100111111111110012121112111122121221121111122122122212211212212221221212222211112212121111111111111111111111", "positions_angstrom": [[1.442, 2.929, 13.991], [6.294, 2.848, 10.809], [5.775, 4.204, 5.365], [0.482, 7.724, 6.008], [7.397, 4.171, 7.375], [2.593, 3.699, 9.77], [8.239, 1.672, 14.226], [2.43, 0.674, 18.174], [4.122, 2.402, 14.492], [7.151, 4.893, 5.928], [1.87, 5.605, 8.243], [2.647, 4.184, 8.254], [4.549, 8.046, 6.266], [10.038, 4.964, 7.239], [7.103, 2.585, 9.453], [3.523, 5.815, 11.09], [6.181, 6.96, 9.689], [0.224, 9.252, 5.464], [7.662, 7.627, 9.443], [6.677, 8.81, 7.379], [5.844, 1.41, 11.427], [1.114, 0.074, 5.916], [10.056, 5.0, 5.608], [2.691, 8.866, 8.169], [0.391, 0.531, 7.284], [0.726, 6.811, 11.825], [3.594, 4.246, 10.941], [0.072, 7.45, 7.583], [1.223, 1.496, 5.135], [10.236, 5.757, 9.765], [0.854, 1.773, 11.638], [8.544, 4.627, 5.104], [2.68, 9.574, 9.629], [0.797, 4.043, 5.128], [5.007, 3.679, 10.407], [3.434, 2.932, 5.419], [6.978, 10.167, 9.761], [5.918, 7.465, 6.897], [4.088, 4.281, 7.518], [10.306, 6.548, 5.126], [1.44, 10.092, 18.965], [8.363, 1.619, 7.469], [0.286, 5.98, 8.264], [0.21, 4.24, 11.991], [2.669, 10.062, 5.97], [7.199, 5.281, 12.084], [9.507, 0.617, 8.092], [7.537, 9.067, 8.724], [5.611, 6.534, 8.189], [2.092, 7.518, 5.956], [8.942, 9.605, 8.196], [4.738, 3.371, 6.322], [7.209, 3.666, 11.868], [9.741, 1.15, 9.615], [7.131, 2.637, 7.859], [1.788, 3.089, 7.381], [8.71, 5.873, 12.002], [5.706, 2.26, 7.092], [6.842, 6.506, 5.96], [0.552, 9.276, 16.099], [4.057, 10.457, 9.793], [0.39, 0.638, 10.618], [3.034, 3.396, 13.836], [5.305, 8.156, 10.359], [3.24, 3.389, 12.249], [6.484, 5.713, 13.467], [7.438, 0.41, 13.522], [1.595, 0.236, 9.641], [0.372, 2.817, 12.75], [10.187, 5.644, 11.403], [1.808, 2.898, 5.744], [3.081, 8.616, 6.604], [9.467, 2.311, 13.364], [1.496, 8.615, 22.79], [1.219, 4.499, 19.152], [4.996, 8.613, 22.785], [5.006, 7.861, 19.063], [10.229, 9.281, 18.17], [6.427, 9.346, 17.591], [3.247, 2.215, 22.352], [4.27, 9.704, 15.287], [3.216, 3.889, 18.506], [8.448, 9.517, 19.168], [10.219, 7.302, 17.917], [3.249, 3.685, 20.961], [6.748, 3.684, 20.97], [2.878, 6.523, 15.456], [1.505, 6.172, 22.734], [6.949, 8.296, 14.777], [-0.254, 3.688, 20.973], [6.746, 2.211, 22.356], [2.073, 0.733, 16.55], [2.586, 5.339, 17.212], [8.496, 6.171, 22.741], [4.478, 8.779, 17.414], [6.943, 7.924, 18.966], [6.981, 2.354, 17.627], [4.138, 2.791, 17.263], [8.568, 6.055, 15.548], [1.5, 3.364, 22.781], [6.75, 0.959, 20.77], [5.569, 2.58, 15.854], [3.254, 6.213, 20.775], [-0.262, 0.962, 20.775], [4.816, 7.044, 16.012], [4.999, 4.802, 21.258], [-0.256, 8.933, 20.976], [6.749, 6.211, 20.779], [6.161, 4.498, 16.339], [3.245, 8.933, 20.969], [8.494, 3.362, 22.789], [-0.235, 2.808, 18.894], [9.66, 7.738, 15.554], [3.248, 7.464, 22.362], [0.56, 5.532, 17.472], [-0.254, 7.467, 22.369], [8.496, 4.803, 21.265], [2.665, 8.254, 16.696], [4.997, 0.919, 22.722], [6.746, 7.463, 22.366], [3.245, 0.958, 20.77], [9.706, 1.053, 18.03], [6.748, 8.931, 20.971], [4.998, 6.169, 22.735], [6.576, 6.234, 15.379], [-0.255, 2.215, 22.36], [8.907, 1.125, 15.6], [4.997, 10.047, 21.252], [-0.252, 6.214, 20.784], [8.494, 8.614, 22.794], [1.495, 10.05, 21.258], [4.994, 3.361, 22.782], [6.799, 4.31, 18.297], [6.265, 0.653, 15.789], [1.898, 2.154, 18.685], [8.644, 4.124, 19.152], [1.494, 0.923, 22.726], [8.494, 10.051, 21.259], [7.803, 0.47, 17.234], [1.499, 4.804, 21.259], [7.287, 2.904, 14.649], [8.492, 0.92, 22.732], [3.232, 4.883, 14.436], [5.009, 4.57, 19.153], [7.168, 6.306, 17.876], [10.007, 8.296, 13.681], [5.185, 9.465, 12.674], [0.02, 9.791, 11.46], [0.972, 8.597, 12.615], [0.774, 6.384, 15.652], [6.406, 5.836, 10.789], [2.477, 8.581, 10.901], [4.061, 7.458, 11.711], [2.245, 9.729, 15.308], [2.136, 6.728, 10.4], [1.624, 10.235, 13.631], [3.902, 0.025, 18.257], [-0.238, 3.716, 17.055], [2.363, 7.914, 13.99], [6.055, 9.815, 14.355], [8.762, 9.149, 16.693], [8.794, 4.076, 15.521], [5.484, 10.133, 10.9], [0.158, 1.621, 16.158]]}, "run_times": ["melt and quench of 2 cells with the learned potential PET-MAD, 64 runs (164 atoms): 2,127 to 5,883 s each on 4 vCPUs (AMD EPYC, Intel Xeon).", "r²SCAN relaxation, 125 runs (164 atoms): 100 to 627 s each on 16 vCPUs (AMD EPYC, Intel Xeon).", "HSE06 single point, 4 runs (164 atoms): 667 to 823 s each on 16 vCPUs (AMD EPYC, Intel Xeon)."]}